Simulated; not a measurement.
{"material": "Ru(0001) on NiSi₂(110) (fluorite structure)", "family": "metal films on ceramics with which they would react", "design": {"metal": "Ru(0001)", "substrate": "NiSi2(110)"}, "interface": "Ru(0001) on NiSi₂(110) (fluorite structure)", "metal_structure": "hcp", "model": "A clean film on a clean face, at 0 K. It is strained to a common cell with at least six of its atoms to a layer, and never to a smaller one or a multiple of that, even where the two lattices match, so it usually meets the face at many different sites. The work of adhesion is the work to part them, or twice the metal's surface energy if that is less. The contact angle follows from it by the Young–Dupré equation.", "method": "r²SCAN+rVV10 with PAW at 450 eV, in the DFT code. The learned potential PET-MAD searched for the face's reconstruction and the film's placing, and DFT relaxed the lowest that it found, with the ceramic's lower half held and the film's outer layers rigid. There is no dipole correction. Each material's crystal and surface energy, and an insulator's band edges, were calculated once beforehand, and aren't among this design's timed runs.", "check_against_measurements": {"summary": "This method failed its check. On 45 pairs that would react, changes in the work of adhesion were 1.3 J/m² from those of liquid drops, mostly read at second hand, where 0.45 was allowed and predicting none gives 0.94. Under half of the large changes had the right sign. The drops' works were divided by 0.78, for temperature. A real drop lies on the products of its reaction, while this film lies on the unreacted crystal. The angle was not scored, and the height and any barrier are unchecked.", "properties": {}}, "work_of_adhesion_J_per_m2": 4.51, "work_to_part_J_per_m2": 4.51, "work_to_part_before_sides_relax_J_per_m2": 4.96, "work_to_part_by_PET_MAD_J_per_m2": 3.65, "contact_angle_degrees": 67, "metal_surface_energy_J_per_m2": 3.24, "ceramic_surface_energy_mean_of_both_faces_J_per_m2": 1.48, "first_layer_above_highest_ceramic_atom_angstrom": 1.92, "first_layer_to_nearest_ceramic_atom": {"Ru–Ni": {"least_angstrom": 2.5, "mean_angstrom": 2.83}, "Ru–Si": {"least_angstrom": 2.3, "mean_angstrom": 2.42}}, "in_the_top_angstrom_of_a_cell_of_the_bare_face": "2 Si and 1 Ni", "area_angstrom2": 102.2, "film_principal_strains": [0.0178, -0.0028], "angle_as_laid_between_film_shortest_in_plane_bond_and_face_shortest_repeat_degrees": 29.5, "k_mesh": [5, 2, 1], "crystals": ["NiSi₂ is indexed in Fm-3m, with a = 5.376 Å, as DFT relaxed it. It started from the Crystallography Open Database's entry 1537763, which PET-MAD relaxed first."], "structure_relaxed_by_PET_MAD": {"cell_angstrom": [[0.0, 5.376, 0.0], [-19.008, 0.0, 0.0], [0.0, 0.0, 27.123]], "elements": ["Ni", "Ni", "Ni", "Ni", "Ni", "Si", "Si", "Si", "Si", "Si", "Si", "Si", "Si", "Si", "Si", "Ni", "Ni", "Ni", "Ni", "Ni", "Si", "Si", "Si", "Si", "Si", "Si", "Si", "Si", "Si", "Si", "Ni", "Ni", "Ni", "Ni", "Ni", "Si", "Si", "Si", "Si", "Si", "Si", "Si", "Si", "Si", "Si", "Ni", "Ni", "Ni", "Ni", "Ni", "Si", "Si", "Si", "Si", "Si", "Si", "Si", "Si", "Si", "Si", "Ni", "Ni", "Ni", "Ni", "Ni", "Si", "Si", "Si", "Si", "Si", "Si", "Si", "Si", "Si", "Si", "Ru", "Ru", "Ru", "Ru", "Ru", "Ru", "Ru", "Ru", "Ru", "Ru", "Ru", "Ru", "Ru", "Ru", "Ru", "Ru", "Ru", "Ru", "Ru", "Ru", "Ru", "Ru", "Ru", "Ru", "Ru", "Ru", "Ru", "Ru", "Ru", "Ru", "Ru", "Ru", "Ru", "Ru", "Ru", "Ru", "Ru", "Ru", "Ru", "Ru", "Ru", "Ru", "Ru", "Ru", "Ru", "Ru", "Ru", "Ru", "Ru", "Ru", "Ru", "Ru", "Ru", "Ru", "Ru", "Ru", "Ru", "Ru", "Ru", "Ru", "Ru", "Ru", "Ru", "Ru"], "positions_angstrom": [[-13.308, 2.687, 5.594], [-9.506, 2.687, 5.594], [-5.705, 2.687, 5.594], [-1.903, 2.687, 5.594], [-17.11, 2.687, 5.594], [-15.209, 1.258, 5.5], [-11.407, 1.258, 5.5], [-7.606, 1.258, 5.5], [-3.804, 1.258, 5.5], [-0.002, 1.258, 5.5], [-15.209, 4.116, 5.5], [-11.407, 4.116, 5.5], [-7.606, 4.116, 5.5], [-3.804, 4.116, 5.5], [-0.002, 4.116, 5.5], [-15.205, 5.376, 7.509], [-11.404, 5.376, 7.509], [-7.602, 5.376, 7.509], [-3.801, 5.376, 7.509], [-19.007, 5.376, 7.509], [-13.305, 4.031, 7.402], [-9.504, 4.031, 7.402], [-5.702, 4.031, 7.402], [-1.9, 4.031, 7.402], [-17.107, 4.031, 7.402], [-13.305, 1.345, 7.402], [-9.504, 1.345, 7.402], [-5.702, 1.345, 7.402], [-1.901, 1.345, 7.402], [-17.107, 1.345, 7.402], [-13.305, 2.688, 9.35], [-9.504, 2.688, 9.35], [-5.702, 2.688, 9.35], [-1.901, 2.688, 9.35], [-17.107, 2.688, 9.35], [-15.206, 1.344, 9.35], [-11.405, 1.344, 9.35], [-7.603, 1.344, 9.35], [-3.802, 1.344, 9.35], [0.0, 1.344, 9.35], [-15.206, 4.032, 9.35], [-11.405, 4.032, 9.35], [-7.603, 4.032, 9.35], [-3.802, 4.032, 9.35], [0.0, 4.032, 9.35], [-15.208, 5.472, 11.259], [-11.398, 5.49, 11.28], [-7.593, 5.352, 11.267], [-3.799, 5.243, 11.242], [-0.015, 5.327, 11.276], [-13.299, 4.189, 11.153], [-9.532, 4.103, 11.232], [-5.706, 3.921, 11.291], [-1.894, 3.886, 11.324], [-17.079, 4.083, 11.228], [-13.301, 1.469, 11.297], [-9.476, 1.425, 11.315], [-5.674, 1.225, 11.171], [-1.926, 1.211, 11.184], [-17.138, 1.388, 11.297], [-13.31, 2.983, 12.982], [-9.461, 2.881, 13.097], [-5.641, 2.424, 13.027], [-1.97, 2.35, 13.079], [-17.09, 2.825, 13.063], [-15.132, 1.599, 13.196], [-11.46, 1.645, 13.247], [-7.656, 1.233, 13.249], [-3.899, 0.849, 13.282], [-18.924, 1.057, 13.338], [-15.178, 4.412, 13.305], [-11.476, 4.443, 13.344], [-7.396, 4.017, 13.249], [-3.787, 3.744, 13.157], [-19.14, 3.831, 13.218], [-15.714, 8.609, 15.284], [-15.653, 5.94, 15.251], [-13.307, 7.253, 15.247], [-10.898, 8.584, 15.269], [-13.324, 4.578, 15.14], [-10.94, 5.913, 15.261], [-8.588, 7.318, 15.33], [-6.176, 8.738, 15.312], [-8.589, 4.65, 15.187], [-6.188, 6.064, 15.108], [-3.777, 7.536, 15.168], [-1.428, 8.811, 15.301], [-3.787, 4.787, 15.263], [-1.458, 6.092, 15.202], [-18.035, 7.41, 15.317], [-18.06, 4.716, 15.137], [-16.495, 7.306, 17.388], [-16.503, 4.629, 17.364], [-14.119, 5.958, 17.343], [-11.762, 7.31, 17.362], [-14.103, 8.666, 17.33], [-11.757, 4.624, 17.352], [-9.372, 5.999, 17.371], [-6.972, 7.354, 17.335], [-9.367, 8.72, 17.375], [-7.009, 4.713, 17.325], [-4.622, 6.078, 17.356], [-2.249, 7.383, 17.348], [-4.616, 8.753, 17.374], [-2.244, 4.715, 17.365], [-18.878, 6.01, 17.328], [-18.869, 8.74, 17.348], [-15.697, 8.7, 19.495], [-15.697, 6.012, 19.495], [-13.321, 7.356, 19.495], [-10.945, 8.7, 19.495], [-13.321, 4.668, 19.495], [-10.945, 6.012, 19.495], [-8.569, 7.356, 19.495], [-6.193, 8.7, 19.495], [-8.569, 4.668, 19.495], [-6.193, 6.012, 19.495], [-3.817, 7.356, 19.495], [-1.441, 8.7, 19.495], [-3.817, 4.668, 19.495], [-1.441, 6.012, 19.495], [-18.073, 7.356, 19.495], [-18.073, 4.668, 19.495], [-16.489, 7.356, 21.623], [-16.489, 4.668, 21.623], [-14.113, 6.012, 21.623], [-11.737, 7.356, 21.623], [-14.113, 8.7, 21.623], [-11.737, 4.668, 21.623], [-9.361, 6.012, 21.623], [-6.985, 7.356, 21.623], [-9.361, 8.7, 21.623], [-6.985, 4.668, 21.623], [-4.609, 6.012, 21.623], [-2.233, 7.356, 21.623], [-4.609, 8.7, 21.623], [-2.233, 4.668, 21.623], [-18.865, 6.012, 21.623], [-18.865, 8.7, 21.623]]}, "structure_relaxed_by_DFT": {"cell_angstrom": [[0.0, 5.376, 0.0], [-19.008, 0.0, 0.0], [0.0, 0.0, 27.123]], "elements": ["Ni", "Ni", "Ni", "Ni", "Ni", "Si", "Si", "Si", "Si", "Si", "Si", "Si", "Si", "Si", "Si", "Ni", "Ni", "Ni", "Ni", "Ni", "Si", "Si", "Si", "Si", "Si", "Si", "Si", "Si", "Si", "Si", "Ni", "Ni", "Ni", "Ni", "Ni", "Si", "Si", "Si", "Si", "Si", "Si", "Si", "Si", "Si", "Si", "Ni", "Ni", "Ni", "Ni", "Ni", "Si", "Si", "Si", "Si", "Si", "Si", "Si", "Si", "Si", "Si", "Ni", "Ni", "Ni", "Ni", "Ni", "Si", "Si", "Si", "Si", "Si", "Si", "Si", "Si", "Si", "Si", "Ru", "Ru", "Ru", "Ru", "Ru", "Ru", "Ru", "Ru", "Ru", "Ru", "Ru", "Ru", "Ru", "Ru", "Ru", "Ru", "Ru", "Ru", "Ru", "Ru", "Ru", "Ru", "Ru", "Ru", "Ru", "Ru", "Ru", "Ru", "Ru", "Ru", "Ru", "Ru", "Ru", "Ru", "Ru", "Ru", "Ru", "Ru", "Ru", "Ru", "Ru", "Ru", "Ru", "Ru", "Ru", "Ru", "Ru", "Ru", "Ru", "Ru", "Ru", "Ru", "Ru", "Ru", "Ru", "Ru", "Ru", "Ru", "Ru", "Ru", "Ru", "Ru", "Ru", "Ru"], "positions_angstrom": [[-13.308, 2.687, 5.594], [-9.506, 2.687, 5.594], [-5.705, 2.687, 5.594], [-1.903, 2.687, 5.594], [-17.11, 2.687, 5.594], [-15.209, 1.258, 5.5], [-11.407, 1.258, 5.5], [-7.606, 1.258, 5.5], [-3.804, 1.258, 5.5], [-0.002, 1.258, 5.5], [-15.209, 4.116, 5.5], [-11.407, 4.116, 5.5], [-7.606, 4.116, 5.5], [-3.804, 4.116, 5.5], [-0.002, 4.116, 5.5], [-15.205, 5.376, 7.509], [-11.404, 5.376, 7.509], [-7.602, 5.376, 7.509], [-3.801, 5.376, 7.509], [-19.007, 5.376, 7.509], [-13.305, 4.031, 7.402], [-9.504, 4.031, 7.402], [-5.702, 4.031, 7.402], [-1.9, 4.031, 7.402], [-17.107, 4.031, 7.402], [-13.305, 1.345, 7.402], [-9.504, 1.345, 7.402], [-5.702, 1.345, 7.402], [-1.901, 1.345, 7.402], [-17.107, 1.345, 7.402], [-13.305, 2.688, 9.35], [-9.504, 2.688, 9.35], [-5.702, 2.688, 9.35], [-1.901, 2.688, 9.35], [-17.107, 2.688, 9.35], [-15.206, 1.344, 9.35], [-11.405, 1.344, 9.35], [-7.603, 1.344, 9.35], [-3.802, 1.344, 9.35], [0.0, 1.344, 9.35], [-15.206, 4.032, 9.35], [-11.405, 4.032, 9.35], [-7.603, 4.032, 9.35], [-3.802, 4.032, 9.35], [0.0, 4.032, 9.35], [-15.194, 5.498, 11.27], [-11.399, 5.504, 11.269], [-7.583, 5.342, 11.262], [-3.798, 5.22, 11.248], [-0.014, 5.318, 11.267], [-13.297, 4.187, 11.148], [-9.533, 4.097, 11.23], [-5.703, 3.897, 11.296], [-1.897, 3.873, 11.31], [-17.062, 4.084, 11.234], [-13.296, 1.489, 11.289], [-9.471, 1.426, 11.305], [-5.663, 1.228, 11.177], [-1.931, 1.213, 11.178], [-17.137, 1.402, 11.307], [-13.275, 2.996, 12.977], [-9.464, 2.865, 13.085], [-5.653, 2.4, 13.048], [-1.948, 2.355, 13.065], [-17.093, 2.84, 13.087], [-15.107, 1.623, 13.199], [-11.446, 1.629, 13.205], [-7.682, 1.182, 13.25], [-3.848, 0.834, 13.265], [-18.913, 1.062, 13.308], [-15.185, 4.414, 13.3], [-11.421, 4.449, 13.308], [-7.418, 3.968, 13.212], [-3.789, 3.732, 13.144], [-19.159, 3.858, 13.198], [-15.736, 8.63, 15.296], [-15.663, 5.945, 15.228], [-13.326, 7.267, 15.231], [-10.914, 8.594, 15.246], [-13.334, 4.559, 15.152], [-10.957, 5.924, 15.233], [-8.586, 7.327, 15.321], [-6.184, 8.768, 15.284], [-8.586, 4.659, 15.161], [-6.19, 6.1, 15.138], [-3.788, 7.526, 15.146], [-1.435, 8.799, 15.292], [-3.807, 4.784, 15.243], [-1.467, 6.09, 15.184], [-18.051, 7.38, 15.306], [-18.064, 4.69, 15.118], [-16.504, 7.317, 17.369], [-16.515, 4.645, 17.348], [-14.13, 5.971, 17.321], [-11.771, 7.313, 17.336], [-14.099, 8.664, 17.316], [-11.769, 4.637, 17.33], [-9.374, 5.994, 17.342], [-6.981, 7.369, 17.314], [-9.383, 8.712, 17.351], [-7.018, 4.704, 17.313], [-4.637, 6.066, 17.331], [-2.245, 7.381, 17.325], [-4.626, 8.741, 17.348], [-2.244, 4.713, 17.338], [-18.891, 6.004, 17.317], [-18.881, 8.733, 17.322], [-15.704, 8.701, 19.42], [-15.704, 6.013, 19.42], [-13.328, 7.357, 19.42], [-10.952, 8.701, 19.42], [-13.328, 4.669, 19.42], [-10.952, 6.013, 19.42], [-8.576, 7.357, 19.42], [-6.2, 8.701, 19.42], [-8.576, 4.669, 19.42], [-6.2, 6.013, 19.42], [-3.824, 7.357, 19.42], [-1.448, 8.701, 19.42], [-3.824, 4.669, 19.42], [-1.448, 6.013, 19.42], [-18.08, 7.357, 19.42], [-18.08, 4.669, 19.42], [-16.496, 7.357, 21.548], [-16.496, 4.669, 21.548], [-14.12, 6.013, 21.548], [-11.744, 7.357, 21.548], [-14.12, 8.701, 21.548], [-11.744, 4.669, 21.548], [-9.368, 6.013, 21.548], [-6.992, 7.357, 21.548], [-9.368, 8.701, 21.548], [-6.992, 4.669, 21.548], [-4.616, 6.013, 21.548], [-2.24, 7.357, 21.548], [-4.616, 8.701, 21.548], [-2.24, 4.669, 21.548], [-18.872, 6.013, 21.548], [-18.872, 8.701, 21.548]]}, "notes_on_the_results": {"warnings": ["The ceramic itself would cleave for less than the work of adhesion, at 2.95 J/m².", "By PET-MAD's energies of known phases, these two would react, by 0.37 eV an atom. This is their contact before any new phase has grown."]}, "run_times": ["search of a film's placings with PET-MAD (139 atoms): 111 s on 16 vCPUs (AMD EPYC).", "r²SCAN+rVV10 relaxation of a slab, 5 runs (64 to 139 atoms): 59 to 727 s each on 16 vCPUs (AMD EPYC, Intel Xeon)."]}